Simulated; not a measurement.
{"formula": "TiS2", "space_group": "I4/m", "property": "electric field gradients and quadrupole couplings", "method": {"name": "r²SCAN", "program": "dft", "known_error": "In our tests on 74 crystals, 83 quadrupole couplings of various elements lay typically 10% from the measured ones, and within 25% four times in five, though small ones can be far off."}, "notes": ["The gradients are for atoms at rest. Vzz is the tensor's principal value of largest size. A coupling is the size of eQVzz/h, for the isotope's tabulated quadrupole moment Q (Stone, IAEA, INDC(NDS)-0833, 2021). A site's number counts its element's sites in the structure's order."], "caution": "Some of these results are doubtful; see the notes after them.", "structure": {"cell": {"a": 12.573, "c": 3.424}, "sites": [["Ti", "8h", 0.166, 0.3316, 0], ["S", "8h", 0.0385, 0.666, 0], ["S", "8h", 0.3043, 0.6472, 0]], "relaxed_in": "r²SCAN", "starting_structure": "a calculated one from the Open Quantum Materials Database"}, "values": {"sites": {"Ti": {"Vzz_1e21_V_per_m2": 2.23, "asymmetry": 0.89, "Vzz_axis": "at right angles to c (towards a neighbouring S)", "isotope": "49Ti", "quadrupole_coupling_size_MHz": 13.3, "highest_NQR_line_MHz": 2.61}, "S1": {"Vzz_1e21_V_per_m2": 1.68, "asymmetry": 0.18, "isotope": "33S", "quadrupole_coupling_size_MHz": 2.81, "highest_NQR_line_MHz": 1.41}, "S2": {"Vzz_1e21_V_per_m2": -1.25, "asymmetry": 0.38, "isotope": "33S", "quadrupole_coupling_size_MHz": 2.1, "highest_NQR_line_MHz": 1.07}}}, "ground_state": {"method": "r²SCAN", "program": "dft", "energy_above_hull_meV_per_atom": 55, "magnetic_order": "none"}, "notes_on_the_results": {"notes": ["Where the asymmetry is near 1, Vzz's sign and axis say little.", "The remaining notes are on the crystal's structure and ground state.", "The crystal lies 55 meV per atom above another structure of this formula, one from the Materials Project in space group P-3m1.", "At its size, the gap in r²SCAN is typically 20 to 40% too narrow, by our tests, and can be under half the real one."]}, "run_times": {"this_property": ["r²SCAN single point with electric field gradients (12 atoms, 135 k-points): 6 s on 4 vCPUs (AMD EPYC)."]}}